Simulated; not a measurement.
{"formula": "Dy2O3", "space_group": "Ia-3", "property": "point defect", "of": {"defect": "C on O's site"}, "method": {"name": "HSE06 supercell at one k-point, with the atoms relaxed from where r²SCAN left them after a search in PBEsol, and corrected for its size, with r²SCAN's changes of energy in a larger supercell of 160 atoms", "program": "VASP 6.6.1, with our DFT code for the band gap and the permittivities, and pydefect 0.10.1 for the correction", "known_error": "Only two deep acceptors' levels were checked, which were 0.06 and 0.13 eV deeper than measured; those tests had no larger supercell and no relaxation in the hybrid."}, "notes": ["The remaining notes are on the crystal's structure and ground state.", "Dy is calculated as trivalent, with its 4f electrons held in the core, so their moment and levels are left out. Its PAW file is pslibrary's, regenerated with an added f projector that was set by agreement with VASP.", "The gap in r²SCAN is usually too narrow, but the 4f levels that are left out, above all Pr's and Tb's, can really lie inside a wide gap, and make the real one narrower still."], "caution": "Some of these results are doubtful; see the notes after them.", "values": {"host_band_gap_eV": 5.48, "stable_charges": null, "transition_levels": [{"charges": "+4/+3", "above_valence_band_eV": 2.59, "below_conduction_band_eV": 2.89}, {"charges": "+3/+2", "above_valence_band_eV": 2.61, "below_conduction_band_eV": 2.87}, {"charges": "+2/+1", "above_valence_band_eV": 3.12, "below_conduction_band_eV": 2.36}, {"charges": "+1/-1", "above_valence_band_eV": null, "below_conduction_band_eV": null}, {"charges": "-1/-2", "above_valence_band_eV": 4.1, "below_conduction_band_eV": 1.38}], "capture_of_a_carrier": {"charge_before": 3, "captures": "electron", "zero_phonon_line_eV": 2.87, "relaxation_energy_eV": 1.71, "mean_phonon_energy_meV": null, "huang_rhys_factor": null, "classical_barrier_to_nonradiative_capture_eV": null, "emission_peak_if_radiative_eV": 1.16, "emission_width_at_300_K_eV": 0.74}}, "structure": {"cell": {"a": 10.598}, "sites": [["Dy", "8a", 0, 0, 0], ["Dy", "24d", 0.2825, 0, 0.25], ["O", "48e", 0.0986, 0.141, 0.6295]], "relaxed_in": "r²SCAN", "starting_structure": "a calculated one from the Materials Project"}, "ground_state": {"method": "r²SCAN", "program": "our DFT code", "energy_above_hull_meV_per_atom": 0, "magnetic_order_without_4f_moments": "none"}, "notes_on_the_results": {"notes": ["Charges from +4 to −2 were calculated, in a supercell of 80 atoms whose images lie 10.6 Å apart. There, at one mean-value k-point, away from Γ, VASP relaxed 58 defect structures with PBEsol, and then, with r²SCAN, the best at each charge that the defect held. A relaxation stops, often at its first step in the second functional, once it is predicted to gain under 4 meV more in the first or 8 meV in the second, and that gain is counted. One that runs out of steps may have up to 50 meV left. The size correction (after Kumagai and Oba) uses a static permittivity of 12.8.", "VASP then relaxed the perfect cell and seven of the defect's structures in HSE06, on the same lattice. The perfect cell's atoms moved by up to 0.01 Å, which gained 0.01 eV, and the defect's structures were given the same moves beforehand. The valence-band top is the perfect cell's highest level, moved by r²SCAN's step from its k-point to the true top, and the gap of 5.5 eV is HSE06's by our DFT code. The 4f electrons of Dy are held in the core, so any band edge, level or trapping that they would bring is left out.", "The study in r²SCAN has these doubts. The closed shell at a charge of 0 came out unstable beside a stable open one, from whose structure it wasn't started. So a lower form or spin of it may have been missed, and its energy and levels aren't settled. That charge may be the lowest in mid-gap, so the energy there isn't settled. The hybrid started only from its structures, so a level beside a charge of 0 isn't settled here either.", "With r²SCAN, VASP also relaxed the states that are stable or nearly so in a larger supercell, of 160 atoms whose images lie 15.0 Å apart, and corrected them likewise. That changed their energies by +0.13 eV at +4, +0.08 eV at +3, +0.07 eV at +2, −0.02 eV at +1, −0.04 eV at 0, −0.01 eV at −1 and +0.01 eV at −2. HSE06 wasn't run in that cell, and its energies at those charges are given the same changes.", "As the Fermi level rises through the gap, the defect's charge seems to go from +4 to +3, then +2, then +1, then −1, then −2. (+4/+3) lies 2.59 eV above the valence-band top and 2.89 eV below the conduction-band bottom. (+3/+2) lies 2.61 eV above the valence-band top and 2.87 eV below the conduction-band bottom. (+2/+1) lies 3.12 eV above the valence-band top and 2.36 eV below the conduction-band bottom. (+1/−1) isn't settled, and came out 3.20 eV above the valence-band top and 2.29 eV below the conduction-band bottom. It takes more than one electron at once (negative U), and there the charge 0 lies 0.14 eV higher. (−1/−2) lies 4.10 eV above the valence-band top and 1.38 eV below the conduction-band bottom.", "Counting from the valence-band top, the study from r²SCAN's energies, in the same gap, has (+4/+3) at 2.38 eV; (+3/+2) at 2.41 eV; (+2/+1) at 3.02 eV; (+1/−1) at 3.12 eV; (−1/−2) at 4.14 eV. Not all of that study's levels are settled.", "At a charge of −2, it has 4 Dy at 2.22 to 2.31 Å, where O had 4 Dy at 2.25 to 2.33 Å. At a charge of −1, with one unpaired electron and 77% of the atoms' spin on one C and one Dy, it has 4 Dy at 2.29 to 2.34 Å, where O had 4 Dy at 2.25 to 2.33 Å. At a charge of +1, with one unpaired electron and 53% of the atoms' spin on one C, it has 1 O at 1.46 Å and 1 Dy at 2.41 Å, where O had 4 Dy at 2.25 to 2.33 Å, and lies 1.5 Å off the site. At a charge of +2, with two unpaired electrons and 52% of the atoms' spin on one C, it has 1 O at 1.35 Å and 1 Dy at 2.41 Å, where O had 4 Dy at 2.25 to 2.33 Å, and lies 1.2 Å off the site. At a charge of +3, with one unpaired electron and 56% of the atoms' spin on one C, it has 2 O at 1.41 Å, where O had 4 Dy at 2.25 to 2.33 Å, and lies 2.2 Å off the site.", "The defect's own relaxation in HSE06 gained 0.02 eV at +4, 0.02 eV at +3, 0.01 eV at +2, 0.01 eV at +1, 0.01 eV at 0, 0.00 eV at −1 and 0.01 eV at −2.", "At a charge of +3 the defect can capture an electron from the conduction-band bottom, which frees 2.87 eV. The atoms then rearrange, by 12.0 amu^½ Å in mass-weighted distance, and give 1.71 eV to phonons, so the emission peaks at 1.16 eV. Of that relaxation, 0.30 eV is the correction for the cell's size, mostly for the ions' polarisation beyond it. The motion and its forces are only those within the cell. An atom moves by 1.5 Å or more, so that distance is too long if a like site lies nearer. By the forces that set off that motion, the phonons' mean energy is 31 meV, and so the Huang–Rhys factor is 55. That makes the band 0.55 eV wide at half its height in the cold, and 0.74 eV at 300 K. The two states' parabolas cross 0.20 eV up, which is the classical barrier to capture without light. Any error in HSE06's gap passes into these energies. One pair of parabolas doesn't describe so long a move, so the phonons' energy, the Huang–Rhys factor and the barrier can't be trusted. In our one test, HSE06 put the emission of C in GaN 0.6 eV too low.", "At a charge of +4 at least one starting structure didn't settle, or rearranged the whole cell, and is left out.", "No charge more positive than +4 was calculated, though it may reach one, so a level may be missing. Each charge's spin was chosen in PBEsol, at a k-point that splits degenerate levels, so a higher one may be the true one. At a charge of +3 it has moved so far that it is really an interstitial beside a vacancy. Only the nearest neighbours are listed, so longer bonds may be left out.", "The charge +3 is stable by only 0.01 eV, which is within this method's error, so it may not be stable at all. HSE06 often makes so wide a gap too narrow, by a few tenths of an eV or, in the widest, by over 2 eV, so levels may lie further from one edge or both than is given, and one just inside the true gap may be missed.", "The remaining notes are on the crystal's structure and ground state.", "Only estimates put some other structures of this formula higher, so one may still be lower. They rest partly on a stored DFT result in VASP's r²SCAN+rVV10, shifted by a fit to the scale of our DFT code's r²SCAN, and partly on a structure that a learned potential relaxed, and DFT didn't."]}, "run_times": {"this_property": ["Our DFT code, r²SCAN single point (40 atoms, 3×3×3 k-mesh): 10 s on 4 vCPUs (AMD EPYC).", "Our DFT code, HSE06 single point with band energies (40 atoms, 2×2×2 k-mesh, bands at 2 k-points): 2.6 min on 16 vCPUs (AMD EPYC).", "Our DFT code, r²SCAN single point with band energies (40 atoms, 32 k-points, bands at 4 k-points): 18 s on 4 vCPUs (AMD EPYC).", "Our DFT code, r²SCAN DFPT Γ-point phonons, permittivity and Born charges with their ground state (40 atoms, 3×3×3 k-mesh): 9.3 min on 16 vCPUs (AMD EPYC).", "pydefect, finite-size charge corrections, 62 runs: 1 to 3 s each on 4 vCPUs, summing to 2.2 min.", "Its runs, timed or not, include those on the perfect crystal, and the semilocal search for the defect's structures."]}}